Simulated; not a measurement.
{"formula": "La5CSe4", "space_group": "I4", "property": "relaxed structure and formation energy", "method": {"name": "r²SCAN+rVV10", "program": "dft"}, "notes": ["A learned potential took the relaxation's first steps, and DFT finished it. No distortion of lower symmetry was looked for, except any that an order of spins or orbitals brings, so the crystal may be unstable against one.", "The hull is built from a list of measured and predicted phases of these elements, in the same method. Most of those were relaxed by a learned potential and then loosely by DFT, which in a few left the potential's cell as it was.", "The states at the Fermi level are averaged over about 0.1 eV.", "A label such as La1 counts that element's sites, in the structure's order.", "Our list of phases has no other structure of this formula, so none was compared."], "values": {"formation_energy_eV_per_atom": -1.865, "energy_above_hull_meV_per_atom": 21, "cohesive_energy_eV_per_atom": 5.83, "band_gap_eV": 0.0, "states_at_fermi_level_per_eV_per_atom": 0.47, "unenhanced_sommerfeld_coefficient_mJ_per_K2_per_mol_of_atoms": 1.11, "density_g_per_cm3": 6.33, "volume_Å3_per_atom": 26.82, "magnetic_order": "none", "dimensions_of_bonding": 3, "is_polar": true, "nearest_neighbours_Å": {"La–C": 2.69, "La–Se": 3.0}, "neighbours": {"La1": "2 C at 2.80 and 3.21 Å, 4 Se at 3.00 Å and 4 La at 3.96 Å [LaC₂Se₄ octahedron, uneven bonds]", "La2": "1 C at 2.69 Å, 5 Se at 3.02 to 3.20 Å and 3 La (2 at 3.79 and 1 at 3.96 Å) [LaCSe₅ octahedron, angles 82 to 98°]", "C": "6 La (4 at 2.69, 1 at 2.80 and 1 at 3.21 Å)", "Se": "6 La at 3.00 to 3.20 Å"}, "lowest_mixture_of_other_formulas": [{"formula": "La6CSe5", "space_group": "C2/m", "share_of_atoms": 0.943, "formation_energy_eV_per_atom": -1.952, "structure_is_by_analogy": true}, {"formula": "La2C2Se", "space_group": "C2/c", "share_of_atoms": 0.036, "formation_energy_eV_per_atom": -1.157, "structure_is_from": "Alexandria"}, {"formula": "La2C", "space_group": "R-3m", "share_of_atoms": 0.021, "formation_energy_eV_per_atom": -0.22, "structure_is_by_analogy": true}], "energy_above_that_mixture_meV_per_atom": 21}, "structure": {"cell": {"a": 9.444, "c": 6.015}, "sites": [["La", "2a", 0, 0, 0], ["La", "8c", 0.0917, 0.2689, 0.4841], ["C", "2a", 0, 0, 0.466], ["Se", "8c", 0.0916, 0.3038, 0.9853]], "relaxed_in": "r²SCAN+rVV10", "before_relaxation": {"source": "a calculated one from the Alexandria database", "space_group": "I4", "cell": {"a": 9.477, "c": 6.056}, "sites": [["La", "2a", 0, 0, 0], ["La", "8c", 0.0919, 0.2689, 0.472], ["C", "2a", 0, 0, 0.4411], ["Se", "8c", 0.0919, 0.304, 0.9739]]}}, "notes_on_the_results": {"notes": ["Through its 2 C and 4 Se, La1 shares edges with 12 La, and corners with 6 La (La–Se/C–La 171 to 180°). Through its 1 C and 5 Se, La2 shares edges with 12 La, and corners with 6 La (La–C/Se–La 168 to 175°).", "The formation energy is relative to double hcp La, graphite and trigonal Se.", "No lower state came from starting with parallel spins."], "on_the_method": {"known_error": "On compounds with a large volume per atom in our tests, it missed measured formation enthalpies by 0.06 eV per atom and volumes by 1.7% on average. Its competing phases and elements may have used any of our builds. Put on one zero, their energies agreed within 0.13 meV per atom in nine of ten, but about one magnetic run in fifty ended in another state."}}, "run_times": {"relaxation_and_ground_state": ["The learned potential PET-MAD, first guess at the structure, which DFT may not use (10 atoms): 13 s on 4 vCPUs (AMD EPYC).", "r²SCAN+rVV10 single point, 2 runs (10 atoms): 25 s (160 k-points, light settings) and 26 s (32 k-points, spin-polarised) on 4 vCPUs (Intel Xeon).", "r²SCAN+rVV10 single point, 3 runs (10 atoms): from 6 s to 19 s (both of those: 160 k-points, spin-polarised, light settings) on 16 vCPUs, summing to 33 s.", "r²SCAN+rVV10 relaxation (10 atoms, 160 k-points, 6 steps): 13 s on 16 vCPUs (AMD EPYC).", "r²SCAN+rVV10 single point with band energies (10 atoms, 180 k-points, bands at 112 k-points): 12 s on 16 vCPUs (AMD EPYC).", "Together these used 20 vCPU-minutes."]}}